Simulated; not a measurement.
{"formula": "Ca(SH)2", "space_group": "P-3m1", "property": "spin–orbit splittings at the band edges", "method": {"name": "r²SCAN with spin–orbit coupling", "program": "dft", "known_error": "In our tests on 11 semiconductors with no atom heavier than tellurium, r²SCAN's split-off energies were typically 5% under the measured ones (in Carrier and Wei, arXiv:cond-mat/0403409), while its gaps are usually too narrow, and its spin splittings have had only one test against measurement (Sakano et al., arXiv:1205.3005)."}, "notes": ["The bands, and so the gap, were made self-consistent with spin–orbit coupling, with no atom moved.", "The crystal has an inversion, which with time reversal keeps every level twofold, so no band's spins are split.", "The remaining notes are on the crystal's structure and ground state.", "The gap in r²SCAN+rVV10 is typically 20 to 30% too narrow, by our tests."], "structure": {"cell": {"a": 4.339, "c": 5.82}, "sites": [["Ca", "1a", 0, 0, 0], ["H", "2d", "1/3", "2/3", 0.4609], ["S", "2d", "1/3", "2/3", 0.2301]], "relaxed_in": "r²SCAN+rVV10", "starting_structure": "a calculated one, made by putting other elements into a structure from the Materials Project or the Crystallography Open Database and relaxing it with the learned potential PET-OMat"}, "values": {"r²SCAN_gap_without_the_coupling_eV": 3.78, "r²SCAN_gap_with_the_coupling_eV": 3.75, "valence_top_at": "Γ", "conduction_bottom_at": "M", "valence_spin_splitting_meV": 0, "valence_spin_splitting_coefficient_α_eV_Å": 0, "conduction_spin_splitting_meV": 0, "conduction_spin_splitting_coefficient_α_eV_Å": 0}, "ground_state": {"method": "r²SCAN+rVV10", "program": "dft", "energy_above_hull_meV_per_atom": 51, "magnetic_order": "none"}, "notes_on_the_results": {"notes": ["Without the coupling, neither edge is a threefold level that lies clear of the other bands, so no split-off energy is given."]}, "run_times": {"this_property": ["r²SCAN single point, 2 runs (5 atoms): 6 s (108 k-points) and 7 s (525 k-points) on 4 vCPUs (Intel Xeon).", "r²SCAN single point with band energies, 3 runs (5 atoms, 108 k-points): from 6 s (bands at 15 k-points) to 10 s (bands at 104 k-points) on 4 vCPUs (Intel Xeon), summing to 23 s.", "r²SCAN+SOC single point with band energies (5 atoms, 108 k-points, with a search for the band edges over many further k-points): 5 s on 16 vCPUs (Intel Xeon).", "Together these used 3.7 vCPU-minutes."]}}